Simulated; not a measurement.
{"material": "Si₀.₀₃₁₂₅Ge₀.₉₆₈₇₅/Si on Ge(001)", "family": "junctions of silicon, germanium and tin", "design": {"substrate": "Ge", "face": "001", "first": "Si0.03125Ge0.96875", "second": "Si"}, "junction": "Si₀.₀₃₁₂₅Ge₀.₉₆₈₇₅/Si on Ge(001)", "substrate": "Ge", "face": "001", "method": "VASP. Each layer is strained to the substrate's lattice and relaxed in r²SCAN+rVV10. Its band edges are HSE06's, plus the shift that spin–orbit coupling gives the valence edge in r²SCAN. A superlattice of the two, relaxed in r²SCAN, lines them up. An alloy's conduction edge is the centre of its lowest unfolded valley. Its valence edge comes from the centre of its cell's three top levels, split again by the standard three-band formula, with its parents' calculated splitting under this strain and the cell's own strength of spin–orbit coupling.", "check_against_measurements": {"summary": "Against 19 measured junctions on (001), the barrier for holes missed by 0.10 eV on average, which passed narrowly. Most were measured by only one laboratory each, 17 have pure silicon as one side, and only three differ in tin, by up to 10%. The four barriers for electrons all join silicon to alloys with at most 35% germanium, so those in germanium-rich or tin alloys are unchecked, as are junctions of germanium with its tin alloys, the (110) face and the gaps.", "properties": {"barrier for holes": {"bar": "met", "least_change_taken_as_resolved": "0.2 eV"}, "barrier for electrons": {"bar": "missed, with only four measured junctions against the six needed, though those were 0.05 eV off on average", "least_change_taken_as_resolved": "0.2 eV"}}}, "limits": "The atoms are at rest and the interfaces abrupt. Each layer is taken as coherent and uniform, whether or not it could be grown so. This method's gaps are mostly too small, by up to about 0.3 eV in cubic III–V compounds, 0.5 in cubic II–VI ones and 0.9 in ZnO, so it can close a narrow gap that is really open. Against the centre of the top levels in cells of 256 atoms, in r²SCAN without spin–orbit coupling, an alloy's valence edge was mostly within 0.04 eV, but up to 0.12 too low in alloys of very unlike anions, whose highest, partly localised level lay up to 0.18 above it. The small cell also mixes the valleys, so the conduction edge can lie 0.3 eV above the cell's lowest level, and is then uncertain by about 0.1.", "definition": "A barrier is the step in energy that a carrier meets in passing from the first layer into the second, as the mean of the superlattice's two interfaces. For electrons it is the second layer's conduction edge less the first's, and for holes the first layer's valence edge less the second's.", "barriers_eV": {"HSE06": {"electrons": -0.767, "holes": 0.416}, "HSE06 with spin–orbit coupling": {"electrons": -0.767, "holes": 0.503}}, "alignment_as_calculated": "of type III (a broken gap), with electrons in the second layer and holes in the first, whose edges overlap by 0.03 eV (within the method's error of touching)", "first_layer": {"material": "Si0.03125Ge0.96875", "cell": "one special quasirandom structure of 32 atoms", "unstrained_a_by_Vegards_law_A": 5.643, "mean_strain_in_plane_percent": 0.12, "strain_along_growth_axis_percent": -0.06, "mean_tensile_stress_in_plane_GPa": 0.1, "mean_bond_lengths_A": {"Ge–Ge": 2.447, "Si–Ge": 2.409}, "band_gap_eV": {"HSE06": 0.82, "HSE06 with spin–orbit coupling": 0.733}, "HSE06_valleys_above_conduction_edge_eV": {"L": [0.0, 0.0, 0.0, 0.0], "Γ": [0.14], "Δ": [0.22, 0.22, 0.2], "X": [0.39, 0.39, 0.37]}, "splitting_of_top_two_valence_bands_from_its_parents_under_this_strain_eV": 0.011, "small_cells_own_highest_level_above_the_valence_edge_eV": -0.001, "structure_before_relaxing": {"cell_A": [[7.99, 0.0, 0.0], [0.0, 7.99, 0.0], [0.0, 0.0, 11.273]], "symbols": ["Si", "Ge", "Ge", "Ge", "Ge", "Ge", "Ge", "Ge", "Ge", "Ge", "Ge", "Ge", "Ge", "Ge", "Ge", "Ge", "Ge", "Ge", "Ge", "Ge", "Ge", "Ge", "Ge", "Ge", "Ge", "Ge", "Ge", "Ge", "Ge", "Ge", "Ge", "Ge"], "positions_A": [[0.0, 0.0, 0.705], [1.998, 0.0, 2.114], [1.998, 1.998, 3.523], [0.0, 1.998, 4.932], [0.0, 0.0, 6.341], [1.998, 0.0, 7.75], [1.998, 1.998, 9.159], [0.0, 1.998, 10.568], [0.0, 3.995, 0.705], [1.998, 3.995, 2.114], [1.998, 5.993, 3.523], [0.0, 5.993, 4.932], [0.0, 3.995, 6.341], [1.998, 3.995, 7.75], [1.998, 5.993, 9.159], [0.0, 5.993, 10.568], [3.995, 0.0, 0.705], [5.993, 0.0, 2.114], [5.993, 1.998, 3.523], [3.995, 1.998, 4.932], [3.995, 0.0, 6.341], [5.993, 0.0, 7.75], [5.993, 1.998, 9.159], [3.995, 1.998, 10.568], [3.995, 3.995, 0.705], [5.993, 3.995, 2.114], [5.993, 5.993, 3.523], [3.995, 5.993, 4.932], [3.995, 3.995, 6.341], [5.993, 3.995, 7.75], [5.993, 5.993, 9.159], [3.995, 5.993, 10.568]]}, "structure_after_relaxing": {"cell_A": [[7.99, 0.0, 0.0], [0.0, 7.99, 0.0], [0.0, 0.0, 11.279]], "symbols": ["Si", "Ge", "Ge", "Ge", "Ge", "Ge", "Ge", "Ge", "Ge", "Ge", "Ge", "Ge", "Ge", "Ge", "Ge", "Ge", "Ge", "Ge", "Ge", "Ge", "Ge", "Ge", "Ge", "Ge", "Ge", "Ge", "Ge", "Ge", "Ge", "Ge", "Ge", "Ge"], "positions_A": [[-0.0, 0.0, 0.705], [1.97, -0.0, 2.092], [1.993, 1.993, 3.518], [0.0, 1.998, 4.934], [0.0, -0.0, 6.344], [1.998, 0.0, 7.755], [1.993, 1.993, 9.171], [0.0, 1.97, 10.597], [0.0, 3.995, 0.705], [1.997, 3.995, 2.115], [1.993, 5.998, 3.518], [-0.0, 5.993, 4.934], [-0.0, 3.995, 6.344], [1.993, 3.995, 7.761], [1.993, 5.997, 9.171], [-0.0, 6.021, 10.597], [3.995, -0.0, 0.705], [6.021, 0.0, 2.092], [5.997, 1.993, 3.518], [3.995, 1.993, 4.928], [3.995, 0.0, 6.344], [5.993, -0.0, 7.755], [5.998, 1.993, 9.171], [3.995, 1.997, 10.574], [3.995, 3.995, 0.705], [5.993, 3.995, 2.115], [5.997, 5.998, 3.518], [3.995, 5.997, 4.928], [3.995, 3.995, 6.344], [5.997, 3.995, 7.761], [5.998, 5.997, 9.171], [3.995, 5.993, 10.574]]}}, "second_layer": {"material": "Si", "cell": "four atoms", "unstrained_a_by_Vegards_law_A": 5.432, "mean_strain_in_plane_percent": 4.01, "strain_along_growth_axis_percent": -3.08, "mean_tensile_stress_in_plane_GPa": 6.6, "mean_bond_lengths_A": {"Si–Si": 2.392}, "band_gap_eV": {"HSE06": 0.469, "HSE06 with spin–orbit coupling": 0.469}, "HSE06_valleys_above_conduction_edge_eV": {"Δ": [0.65, 0.65, -0.0], "X": [0.78, 0.78, 0.22], "L": [1.11, 1.11, 1.11, 1.11], "Γ": [2.34]}, "r2SCAN_splitting_of_top_two_valence_bands_eV": 0.465, "structure_before_relaxing": {"cell_A": [[3.995, 0.0, 0.0], [0.0, 3.995, 0.0], [0.0, 0.0, 5.235]], "symbols": ["Si", "Si", "Si", "Si"], "positions_A": [[0.0, 0.0, 0.654], [1.998, 0.0, 1.963], [1.998, 1.998, 3.272], [0.0, 1.998, 4.58]]}, "structure_after_relaxing": {"cell_A": [[3.995, 0.0, 0.0], [0.0, 3.995, 0.0], [0.0, 0.0, 5.265]], "symbols": ["Si", "Si", "Si", "Si"], "positions_A": [[-0.0, 0.0, 0.658], [1.998, -0.0, 1.974], [1.998, 1.998, 3.29], [0.0, 1.998, 4.607]]}}, "superlattice_before_relaxing": {"cell_A": [[7.99, 0.0, 0.0], [0.0, 7.99, 0.0], [0.0, 0.0, 32.712]], "symbols": ["Si", "Ge", "Ge", "Ge", "Ge", "Ge", "Ge", "Ge", "Ge", "Ge", "Ge", "Ge", "Ge", "Ge", "Ge", "Ge", "Ge", "Ge", "Ge", "Ge", "Ge", "Ge", "Ge", "Ge", "Ge", "Ge", "Ge", "Ge", "Ge", "Ge", "Ge", "Ge", "Si", "Ge", "Ge", "Ge", "Ge", "Ge", "Ge", "Ge", "Ge", "Ge", "Ge", "Ge", "Ge", "Ge", "Ge", "Ge", "Si", "Si", "Si", "Si", "Si", "Si", "Si", "Si", "Si", "Si", "Si", "Si", "Si", "Si", "Si", "Si", "Si", "Si", "Si", "Si", "Si", "Si", "Si", "Si", "Si", "Si", "Si", "Si", "Si", "Si", "Si", "Si", "Si", "Si", "Si", "Si", "Si", "Si", "Si", "Si", "Si", "Si", "Si", "Si", "Si", "Si", "Si", "Si"], "positions_A": [[0.0, 0.0, 0.705], [1.97, 7.99, 2.092], [1.993, 1.993, 3.518], [0.0, 1.998, 4.934], [0.0, 7.99, 6.344], [1.998, 0.0, 7.755], [1.993, 1.993, 9.171], [0.0, 1.97, 10.597], [0.0, 3.995, 0.705], [1.997, 3.995, 2.115], [1.993, 5.998, 3.518], [0.0, 5.993, 4.934], [7.99, 3.995, 6.344], [1.993, 3.995, 7.761], [1.993, 5.997, 9.171], [7.99, 6.021, 10.597], [3.995, 7.99, 0.705], [6.021, 0.0, 2.092], [5.997, 1.993, 3.518], [3.995, 1.993, 4.928], [3.995, 0.0, 6.344], [5.993, 0.0, 7.755], [5.998, 1.993, 9.171], [3.995, 1.997, 10.574], [3.995, 3.995, 0.705], [5.993, 3.995, 2.115], [5.997, 5.998, 3.518], [3.995, 5.997, 4.928], [3.995, 3.995, 6.344], [5.997, 3.995, 7.761], [5.998, 5.997, 9.171], [3.995, 5.993, 10.574], [0.0, 0.0, 11.984], [1.97, 7.99, 13.37], [1.993, 1.993, 14.797], [0.0, 1.998, 16.213], [0.0, 3.995, 11.984], [1.997, 3.995, 13.394], [1.993, 5.998, 14.797], [0.0, 5.993, 16.213], [3.995, 7.99, 11.984], [6.021, 0.0, 13.37], [5.997, 1.993, 14.797], [3.995, 1.993, 16.207], [3.995, 3.995, 11.984], [5.993, 3.995, 13.394], [5.997, 5.998, 14.797], [3.995, 5.997, 16.207], [7.99, 7.99, 17.576], [1.998, 7.99, 18.893], [1.998, 1.998, 20.209], [7.99, 1.998, 21.525], [7.99, 7.99, 22.841], [1.998, 7.99, 24.157], [1.998, 1.998, 25.473], [7.99, 1.998, 26.79], [7.99, 7.99, 28.106], [1.998, 7.99, 29.422], [1.998, 1.998, 30.738], [7.99, 1.998, 32.054], [7.99, 3.995, 17.576], [1.998, 3.995, 18.893], [1.998, 5.993, 20.209], [7.99, 5.993, 21.525], [7.99, 3.995, 22.841], [1.998, 3.995, 24.157], [1.998, 5.993, 25.473], [7.99, 5.993, 26.79], [7.99, 3.995, 28.106], [1.998, 3.995, 29.422], [1.998, 5.993, 30.738], [7.99, 5.993, 32.054], [3.995, 7.99, 17.576], [5.993, 7.99, 18.893], [5.993, 1.998, 20.209], [3.995, 1.998, 21.525], [3.995, 7.99, 22.841], [5.993, 7.99, 24.157], [5.993, 1.998, 25.473], [3.995, 1.998, 26.79], [3.995, 7.99, 28.106], [5.993, 7.99, 29.422], [5.993, 1.998, 30.738], [3.995, 1.998, 32.054], [3.995, 3.995, 17.576], [5.993, 3.995, 18.893], [5.993, 5.993, 20.209], [3.995, 5.993, 21.525], [3.995, 3.995, 22.841], [5.993, 3.995, 24.157], [5.993, 5.993, 25.473], [3.995, 5.993, 26.79], [3.995, 3.995, 28.106], [5.993, 3.995, 29.422], [5.993, 5.993, 30.738], [3.995, 5.993, 32.054]]}, "superlattice_after_relaxing": {"cell_A": [[7.99, 0.0, 0.0], [0.0, 7.99, 0.0], [0.0, 0.0, 32.712]], "symbols": ["Si", "Ge", "Ge", "Ge", "Ge", "Ge", "Ge", "Ge", "Ge", "Ge", "Ge", "Ge", "Ge", "Ge", "Ge", "Ge", "Ge", "Ge", "Ge", "Ge", "Ge", "Ge", "Ge", "Ge", "Ge", "Ge", "Ge", "Ge", "Ge", "Ge", "Ge", "Ge", "Si", "Ge", "Ge", "Ge", "Ge", "Ge", "Ge", "Ge", "Ge", "Ge", "Ge", "Ge", "Ge", "Ge", "Ge", "Ge", "Si", "Si", "Si", "Si", "Si", "Si", "Si", "Si", "Si", "Si", "Si", "Si", "Si", "Si", "Si", "Si", "Si", "Si", "Si", "Si", "Si", "Si", "Si", "Si", "Si", "Si", "Si", "Si", "Si", "Si", "Si", "Si", "Si", "Si", "Si", "Si", "Si", "Si", "Si", "Si", "Si", "Si", "Si", "Si", "Si", "Si", "Si", "Si"], "positions_A": [[0.0, 0.0, 0.684], [1.969, 7.99, 2.075], [1.993, 1.992, 3.505], [0.0, 1.997, 4.924], [0.0, 7.99, 6.337], [1.998, -0.0, 7.751], [1.993, 1.993, 9.17], [-0.0, 1.97, 10.599], [0.0, 3.995, 0.684], [1.997, 3.995, 2.102], [1.993, 5.998, 3.505], [0.0, 5.993, 4.924], [7.99, 3.995, 6.337], [1.993, 3.995, 7.757], [1.993, 5.997, 9.17], [7.99, 6.021, 10.599], [3.995, 7.99, 0.683], [6.021, 0.0, 2.075], [5.997, 1.992, 3.505], [3.995, 1.993, 4.917], [3.995, 0.0, 6.337], [5.993, -0.0, 7.751], [5.997, 1.993, 9.17], [3.995, 1.997, 10.577], [3.995, 3.995, 0.683], [5.993, 3.995, 2.102], [5.997, 5.998, 3.505], [3.995, 5.997, 4.917], [3.995, 3.995, 6.337], [5.997, 3.995, 7.757], [5.997, 5.997, 9.17], [3.995, 5.993, 10.577], [0.0, -0.0, 11.988], [1.969, 7.99, 13.378], [1.992, 1.992, 14.807], [-0.0, 1.997, 16.233], [-0.0, 3.995, 11.989], [1.996, 3.995, 13.402], [1.992, 5.998, 14.807], [-0.0, 5.993, 16.233], [3.995, 7.99, 11.99], [6.022, -0.0, 13.378], [5.998, 1.992, 14.807], [3.995, 1.991, 16.223], [3.995, 3.995, 11.99], [5.994, 3.995, 13.402], [5.998, 5.998, 14.807], [3.995, 6.0, 16.223], [7.99, 7.99, 17.593], [1.998, 7.99, 18.899], [1.998, 1.998, 20.213], [7.99, 1.998, 21.528], [7.99, 7.99, 22.843], [1.998, 7.99, 24.16], [1.998, 1.998, 25.475], [7.99, 1.998, 26.79], [7.99, 7.99, 28.104], [1.997, 7.99, 29.419], [1.993, 1.994, 30.738], [7.99, 1.974, 32.059], [7.99, 3.995, 17.591], [2.0, 3.995, 18.895], [1.998, 5.992, 20.213], [7.99, 5.992, 21.528], [7.99, 3.995, 22.844], [1.998, 3.995, 24.16], [1.998, 5.992, 25.475], [7.99, 5.992, 26.79], [7.99, 3.995, 28.106], [1.994, 3.995, 29.426], [1.993, 5.997, 30.738], [7.99, 6.016, 32.059], [3.995, 7.99, 17.591], [5.992, 7.99, 18.899], [5.992, 1.998, 20.213], [3.995, 1.998, 21.529], [3.995, 7.99, 22.844], [5.993, 7.99, 24.16], [5.992, 1.998, 25.475], [3.995, 1.999, 26.792], [3.995, 7.99, 28.105], [5.993, 7.99, 29.419], [5.997, 1.994, 30.738], [3.995, 1.997, 32.037], [3.995, 3.995, 17.579], [5.99, 3.995, 18.895], [5.992, 5.992, 20.213], [3.995, 5.992, 21.529], [3.995, 3.995, 22.844], [5.993, 3.995, 24.16], [5.992, 5.992, 25.475], [3.995, 5.991, 26.792], [3.995, 3.995, 28.112], [5.996, 3.995, 29.426], [5.997, 5.997, 30.738], [3.995, 5.994, 32.037]]}, "run_times": ["r²SCAN+rVV10 relaxation of a strained layer in VASP, 2 runs (4 to 32 atoms): 81 to 2,545 s each on 16 vCPUs (AMD EPYC).", "r²SCAN and HSE06 levels of a strained layer in VASP, 2 runs (4 to 32 atoms): 28 to 2,916 s each on 16 vCPUs (AMD EPYC, Intel Xeon).", "r²SCAN levels of a strained layer, without and with spin–orbit coupling, in VASP, 2 runs (4 to 32 atoms): 25 to 1,216 s each on 16 vCPUs (AMD EPYC).", "r²SCAN relaxation of the superlattice in VASP (96 atoms): 2,589 s on 60 vCPUs (AMD EPYC)."]}